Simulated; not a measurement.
{"formula": "K3Na2AgF9", "space_group": "C2/m", "property": "orbital make-up of the electronic states", "method": {"name": "r²SCAN, with Löwdin's projections of the states", "program": "our DFT code", "known_error": "In our tests on 61 crystals, our DFT code and VASP agreed within 0.05 eV on a centre and 1 point on a share nine times in ten, but another choice of orbitals often changes a share by 10 to 60% of itself, and typically moves a centre by 0.1 eV, or by 0.3 for an early metal's d and 0.7 for a metal's p."}, "notes": ["Our DFT code projects the states on free atoms' orbitals, made orthogonal by Löwdin's method, and our own script averages over energy, so counts and shares are approximate.", "A shell's centre is the mean energy of the middle 80% of its filled states, over all its element's atoms, and its marks are the means around their 10% and 90% points. Its count includes its share of the bonds, so a formally empty shell has one too.", "What a shell has below the lowest energy that is counted, as in the 2s bands of N, O and F, is left out, so its count can be short.", "Energies are from the Fermi level, and states are counted down to −12 eV, or −17 for K 3p. A shell may have gaps between its marks, so its centre is a mean and needn't be a level. Weight in a distant band can pull a mark far out, and the centre too.", "Densities of states are of both spins, and are converged to about 5%, except beside narrow peaks and in dips. Those at the Fermi level are averaged over about 0.1 eV, so beside a steep edge they take in its tail.", "The empty d shell of K isn't projected on, though those of Ca, Sr and Ba are. So the other atoms' figures take in part of that weight, and can read up to about a fifth higher than they would beside one of those three.", "The rest of the states lies in shells that aren't named, such as most elements' outer s, or in no orbital, as between the atoms. Most metals' empty p shells aren't projected on, so their neighbours' counts and shares take in part of that weight.", "The remaining notes are on the crystal's structure and ground state.", "Without a U, r²SCAN can turn an insulating oxide or halide with moments into a metal.", "r²SCAN can give a metal moments that are too large, or that the real one lacks, and can choose the wrong order."], "caution": "The crystal's structure or ground state is in some doubt; see the notes after the results.", "structure": {"cell": {"a": 10.394, "b": 5.97, "c": 7.426, "beta": 92}, "sites": [["K", "2a", 0, 0, 0], ["K", "4i", 0.3386, 0, 0.2757], ["Na", "4i", 0.3312, 0, 0.8253], ["Ag", "2c", 0, 0, 0.5], ["F", "2b", 0, 0.5, 0], ["F", "4e", 0.25, 0.25, 0], ["F", "4i", 0.1271, 0, 0.6958], ["F", "8j", 0.1016, 0.2398, 0.3726]], "relaxed_in": "r²SCAN", "starting_structure": "a calculated one from the Alexandria database"}, "values": {"filled_shells": {"K 3p": {"electrons_per_atom": 6.0, "centre_eV": -10.46, "lower_mark_eV": -10.6, "upper_mark_eV": -10.4}, "Ag 4d": {"electrons_per_atom": 8.7, "centre_eV": -5.02, "lower_mark_eV": -6.8, "upper_mark_eV": -1.6}, "F 2p": {"electrons_per_atom": 5.7, "centre_eV": -2.08, "lower_mark_eV": -4.7, "upper_mark_eV": -0.5}}, "states_at_the_fermi_level_per_eV_per_atom": 0.49, "mean_states_per_eV_per_atom_in_ranges_from_the_fermi_level": {"−1.5 to 0 eV": 0.84, "−0.3 to 0 eV": 0.63, "0 to 0.3 eV": 0.23, "0 to 1.5 eV": 0.14}, "shares_at_the_fermi_level_percent": {"F 2p": 86, "Ag 4d": 13, "the rest": 1}, "states_at_the_fermi_level_per_eV_per_atom_of_its_element": {"Ag 4d": 0.96, "F 2p": 0.71}}, "ground_state": {"method": "r²SCAN", "program": "our DFT code", "energy_above_hull_meV_per_atom": 37, "magnetic_order": "ferromagnetic"}, "notes_on_the_results": {"notes": ["Within 1.5 eV of the Fermi level the density of states, per eV and atom and averaged over about 0.1 eV, is highest (1.88) at −0.75 eV. It stays above half of that from −0.93 to −0.58 eV. Within 1.5 eV of the Fermi level it is lowest (0.000) at the upper end of that range.", "The remaining notes are on the crystal's structure and ground state.", "The crystal's relaxation moved far from the starting structure.", "The crystal's relaxation began in space group P-3m1 with 15 atoms in the primitive cell, and didn't keep that symmetry.", "The ground state's Fermi level lies about 0.1 eV below a gap of about 0.4 eV, with 1 hole between them for every 15 atoms."]}, "run_times": {"this_property": ["Our DFT code, r²SCAN single point with density of states (15 atoms, 245 k-points, 1,521-point k-mesh for the density of states, spin-polarised): 2.7 min on 16 vCPUs (Intel Xeon)."]}}